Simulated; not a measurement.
{"formula": "B", "space_group": "Pnnm", "property": "point defect", "of": {"defect": "Si on B's site", "site": ["B", "4g", 0.3302, 0.9807, 0]}, "method": {"name": "HSE06 supercell at one k-point, with the atoms held where r²SCAN left them after a search in PBEsol, and corrected for its size", "program": "VASP 6.6.1, with our DFT code for the band gap and the permittivities, and pydefect 0.10.1 for the correction", "known_error": "Twenty donors' levels were 0.13 eV from measured ones on average, but the eight deeper than 0.1 eV were 0.3 off and the worst 1.2."}, "notes": ["Charges from +1 to −1 were calculated, in a supercell of 112 atoms whose images lie 10.1 Å apart. There, at one mean-value k-point, away from Γ, VASP relaxed ten defect structures with PBEsol, and then, with r²SCAN, the best at each charge that the defect held. A relaxation stops, often at its first step in the second functional, once it is predicted to gain under 4 meV more in the first or 8 meV in the second, and that gain is counted. One that runs out of steps may have up to 50 meV left. The size correction (after Kumagai and Oba) uses a static permittivity of 9 to 21 by axis. Of three sites it is on the one that is lowest at a charge of +1, by 1.37 and 1.83 eV in PBEsol. Its other charges were started only there, and on another site its levels may differ. Of the five sites that B has, only three were calculated.", "Only the nearest neighbours are listed, so longer bonds may be left out.", "A shallow level's depth isn't the hybrid's own, since the model takes its mass and permittivity from the study in r²SCAN.", "The remaining notes are on the crystal's structure and ground state.", "A real form can lie above another if it is made at high pressure or temperature. DFT can also misrank two forms, as r²SCAN puts rutile above anatase, and hcp Co above bcc.", "The gap in r²SCAN is typically 20 to 30% too narrow, by our tests."], "caution": "Some of these results are doubtful; see the notes after them.", "structure": {"cell": {"a": 5.032, "b": 5.6, "c": 6.935}, "sites": [["B", "4g", 0.1479, 0.2292, 0], ["B", "4g", 0.3302, 0.9807, 0], ["B", "4g", 0.3357, 0.4924, 0], ["B", "8h", 0.1531, 0.4072, 0.2081], ["B", "8h", 0.1606, 0.7192, 0.1253]], "relaxed_in": "r²SCAN", "starting_structure": "a calculated one from the Materials Project"}, "values": {"host_band_gap_eV": 2.21, "stable_charges": [1, 0], "further_charges_may_be_stable": true, "transition_levels": [{"charges": "+1/0", "above_valence_band_eV": 2.17, "below_conduction_band_eV": 0.04, "kind": "shallow donor"}]}, "ground_state": {"method": "r²SCAN", "program": "our DFT code", "energy_above_hull_meV_per_atom": 29, "magnetic_order": "none"}, "notes_on_the_results": {"notes": ["VASP then ran HSE06 on two of the defect's structures and on the perfect cell, with the atoms held. Those are the states that were stable in r²SCAN or might become so, and the hybrid hasn't tested any other charge. The valence-band top is the perfect cell's highest level, moved by r²SCAN's step from its k-point to the true top, and the gap of 2.2 eV is HSE06's by our DFT code.", "As the Fermi level rises through the gap, the defect's charge goes from +1 to 0. (+1/0) is shallow: no deeper state of its electron was found, and a hydrogen-like model with a calculated band mass of 0.51 free-electron masses binds it by roughly 0.043 eV. No negative state was found to be stable in the gap.", "Counting from the valence-band top, the study from r²SCAN's energies, in the same gap, has (+1/0) shallow, about 0.043 eV from the conduction-band bottom by a hydrogen-like model.", "At a charge of +1, it has 6 B at 1.85 to 2.13 Å, where B had 6 B at 1.67 to 2.07 Å.", "In HSE06 some of the charge is in a band at a charge of 0, so that state is left out.", "At a charge of −1 the extra electrons spread widely from each of the search's usual starting structures that settled in PBEsol, whose conduction band lies too low. So four distorted starting structures were relaxed again at a k-point where that band lies 0.45 eV higher. None gave a settled structure with those electrons localised in the gap. A DX centre isn't ruled out.", "These further numbers aren't settled. A state at a charge of 0 isn't counted, since some of the charge is in a band. If it is counted, then by HSE06's own states, at +1 and 0, (+1/0) lies 0.16 eV below the conduction-band bottom. The energy of so spread an electron depends on the cell. At its one k-point, the perfect crystal's lowest empty level lies 0.25 eV above the conduction-band bottom, and the electron gains up to 0.17 eV by exchange with itself.", "The remaining notes are on the crystal's structure and ground state.", "Another structure of this formula, a measured one (COD 9017847) in space group R-3m, lies 29 meV per atom below the crystal."]}, "run_times": {"this_property": ["Our DFT code, r²SCAN single point (28 atoms, 48 k-points): 5 s on 4 vCPUs (AMD EPYC).", "Our DFT code, HSE06 single point with band energies (28 atoms, 54 k-points, bands at 7 k-points): 84 s on 16 vCPUs (AMD EPYC).", "Our DFT code, r²SCAN single point with band energies (28 atoms, 108 k-points, bands at 4 k-points): 21 s on 4 vCPUs (AMD EPYC 7R43).", "Our DFT code, r²SCAN DFPT Γ-point phonons, permittivity and Born charges with their ground state (28 atoms, 72 k-points, further k-points of its own for the field's response): 5 s on one H100 GPU.", "pydefect, finite-size charge corrections, 10 runs: 2 to 3 s each on 4 vCPUs, summing to 21 s.", "Its runs, timed or not, include those on the perfect crystal, and the semilocal search for the defect's structures."]}}